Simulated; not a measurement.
{"material": "amorphous Si₁₇Te₅₆Se₂₇", "nominal_atomic_percent": {"Se": 27.0, "Si": 17.0, "Te": 56.0}, "how_its_cells_were_made": "A learned potential (a NEP) cooled 6 melts of about 100 atoms (starting temperature 1200 K) at 0.7 K/ps, under 0.3 GPa, and another, PET-MAD, annealed them. VASP, in r²SCAN+rVV10 without spin, then relaxed each glass's atoms and volume at 0 K. The melts were cooled under a load, which was chosen to bring six trial glasses near their measured densities. So fast a quench leaves more disorder than a real glass has, and the composition may really crystallise or unmix.", "cell": "Number 2 of 6. One cell's values scatter about the glass's.", "atoms_in_the_cell": {"Se": 27, "Si": 17, "Te": 56}, "structure": {"method": "A learned potential's quench, last relaxed in r²SCAN+rVV10 by our DFT code.", "cubic_cell_side_angstrom": 15.066, "positions_angstrom": {"Se": [[1.76, 11.73, 11.99], [0.36, 5.56, 4.56], [13.34, 0.98, 1.74], [14.25, 13.3, 14.02], [2.49, 3.19, 10.25], [3.95, 14.18, 7.78], [13.65, 8.25, 2.45], [3.95, 2.91, 6.78], [10.09, 1.6, 4.86], [5.6, 14.07, 1.67], [13.59, 4.81, 1.25], [7.12, 1.96, 3.04], [3.68, 0.85, 4.31], [2.01, 13.29, 2.32], [6.92, 0.42, 6.51], [10.27, 3.13, 1.24], [4.22, 5.89, 8.81], [4.57, 10.5, 1.19], [1.08, 10.17, 0.37], [4.88, 12.18, 4.55], [1.85, 6.71, 1.32], [0.31, 14.79, 10.64], [1.42, 3.02, 2.11], [13.26, 11.86, 10.59], [9.93, 14.72, 1.65], [1.81, 9.8, 3.75], [12.12, 10.92, 1.07]], "Si": [[0.81, 8.64, 2.04], [11.3, 7.26, 6.45], [4.33, 3.59, 8.91], [0.52, 5.11, 2.32], [14.53, 2.74, 0.9], [14.85, 12.88, 11.82], [9.36, 1.61, 2.69], [13.67, 6.99, 4.35], [2.37, 5.48, 10.14], [2.48, 11.08, 1.95], [8.23, 3.41, 8.58], [11.3, 1.16, 0.62], [7.87, 2.06, 5.22], [12.43, 11.94, 14.18], [4.03, 13.9, 3.31], [4.65, 0.74, 6.44], [5.84, 11.94, 2.46]], "Te": [[15.05, 2.15, 13.57], [11.21, 0.73, 13.2], [2.57, 9.95, 7.04], [4.7, 8.44, 12.65], [12.53, 10.0, 12.41], [11.55, 5.97, 8.7], [6.35, 9.2, 9.02], [5.07, 14.09, 10.98], [7.25, 1.34, 13.79], [9.46, 8.93, 6.75], [13.03, 12.65, 3.14], [8.88, 5.65, 9.61], [6.8, 13.73, 13.13], [7.38, 11.52, 7.68], [8.92, 12.88, 4.84], [13.5, 8.48, 6.37], [0.63, 11.81, 7.7], [11.26, 11.38, 4.84], [12.22, 13.49, 7.29], [7.46, 5.32, 2.82], [1.34, 14.2, 6.57], [7.72, 4.34, 6.31], [14.5, 4.59, 12.49], [7.44, 8.04, 3.3], [3.56, 9.37, 9.59], [6.14, 8.21, 6.19], [8.49, 14.87, 10.38], [0.4, 8.8, 9.81], [15.05, 8.15, 12.46], [4.86, 4.81, 3.79], [9.0, 9.53, 12.82], [2.84, 14.0, 12.62], [14.15, 2.42, 8.72], [12.44, 3.69, 7.09], [9.27, 12.35, 9.51], [8.26, 11.25, 2.5], [6.35, 2.79, 10.18], [7.8, 8.96, 0.3], [6.05, 6.12, 11.94], [10.47, 6.39, 12.5], [11.39, 5.83, 4.35], [13.73, 14.68, 5.34], [11.83, 3.99, 11.88], [12.9, 0.04, 9.64], [4.55, 4.0, 0.24], [10.73, 9.17, 9.18], [11.9, 7.75, 14.44], [4.08, 7.29, 4.47], [9.89, 7.71, 1.63], [2.29, 6.32, 12.55], [6.84, 5.33, 14.48], [6.62, 10.53, 12.02], [10.36, 13.17, 13.39], [9.89, 1.48, 8.55], [0.34, 6.23, 8.82], [4.58, 2.02, 13.4]]}}, "density": {"method": "The volume that VASP's r²SCAN+rVV10 gave after the learned potential's quench.", "known_error": "It was about 4% under the measured density in 32 chalcogenide glasses and films.", "g_per_cm3": 4.74}, "thermal_conductivity": {"method": "Calculated by the harmonic theory of Allen and Feldman, in r²SCAN+rVV10 without spin, by our plane-wave PAW DFT code. That relaxed the cell's atoms again at its volume, to 0.003 eV/Å, and found its force constants by perturbation theory, at 300 eV and Γ. They were interpolated to 4×4×4 wavevectors. The long-ranged forces of the Born charges are left out in this cell, and the levels there are smeared by 0.05 eV. A mode's diffusivity sums its couplings to the others by the heat flux, and we gave that sum's delta function a Gaussian's standard deviation of 0.33 meV, which is four spacings of the lower half of the modes. The modes have Bose–Einstein statistics, and the structure is frozen at every temperature. Anharmonicity, the long free paths of sound waves, any electrons' heat and a film's interfaces are left out.", "known_error": "It usually reads low, and it failed its check on changes. For about 35 chalcogenide glasses and films at room temperature, it gave a median of about 0.75 of the measured value, and 0.6 to 1.15 for eight in ten. Most bulk selenides read about 0.7, as did Ge₂Sb₂Te₅, the best-measured film, while one laboratory's films and two Te-rich glasses mostly read high. It followed the changes among bulk Ge–Ga–Se glasses, but among like tellurides it did worse than assuming none. Other temperatures are unchecked, and many such glasses soften or crystallise below 600 K.", "at_300_k_w_per_m_k": 0.126, "along_x_y_and_z_at_300_k_w_per_m_k": [0.127, 0.132, 0.119], "by_temperature_w_per_m_k": {"100 K": 0.117, "150 K": 0.122, "200 K": 0.124, "250 K": 0.125, "300 K": 0.126, "400 K": 0.127, "500 K": 0.127, "600 K": 0.127}, "notes_on_the_results": {"cautions": ["Its response to a field was very uneven, or off by over 10% by the program's estimate, so it was run again without the field."]}}, "run_times": ["r²SCAN+rVV10 relaxation, perturbation theory with a field and Allen–Feldman sums in our DFT code (100 atoms): 2,997 s on 16 vCPUs (AMD EPYC).", "r²SCAN+rVV10 relaxation, perturbation theory and Allen–Feldman sums in our DFT code (100 atoms): 2,951 s on 16 vCPUs (AMD EPYC)."]}